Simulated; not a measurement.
{"formula": "PbCuTe2O7", "space_group": "Pbcm", "property": "Bader charges", "method": {"name": "r²SCAN+U (U = 3 eV on Cu), with Bader's analysis of the density", "program": "our DFT code", "known_error": "In our tests on over 100 crystals, our DFT code's and VASP's mean charges of an element differed by 0.01 e in the median, and by about 0.3 e at most, in perchlorates, where our DFT code's match a calculation with all the electrons."}, "notes": ["Sites are numbered by element in the order of the structure's list, and are given only where an element's atoms differ by 0.05 e or more.", "A Bader charge is not an oxidation state: in a salt it's usually smaller, and in an alloy it also counts how the atoms share the space.", "Our own script averages the atoms' charges, and gives any maximum of the density on a bond between two like atoms of a non-metal or metalloid to those atoms.", "The values leave out spin–orbit coupling.", "The remaining notes are on the crystal's structure and ground state.", "In our tests on ten oxides and oxychlorides of divalent Cu, the gap in r²SCAN with a U missed measured ones by 0.4 eV on average, and was from 1.0 too narrow to 0.4 too wide.", "r²SCAN+U can choose the wrong magnetic order, or give one to a crystal that really has none.", "Where Cu is beyond divalent, the gap and the moments can be false: r²SCAN with a U gave both to LaCuO₃, whose films are paramagnetic metals (Wang et al., arXiv:2504.07369, 2025)."], "structure": {"cell": {"a": 7.21, "b": 15.171, "c": 5.482}, "sites": [["Pb", "4d", 0.2197, 0.0353, 0.25], ["Cu", "4d", 0.2558, 0.6138, 0.25], ["Te", "4d", -0.0012, 0.8282, 0.25], ["Te", "4d", 0.4926, 0.3257, 0.25], ["O", "4c", 0.1097, 0.25, 0], ["O", "4d", 0.2388, 0.3879, 0.25], ["O", "4d", 0.2307, 0.7691, 0.25], ["O", "8e", 0.0711, 0.5891, 0.5028], ["O", "8e", 0.4476, 0.5987, 0.0052]], "relaxed_in": "r²SCAN+U (U = 3 eV on Cu)", "starting_structure": "a measured one from the Crystallography Open Database"}, "values": {"mean_charges_e": {"Pb": 1.51, "Cu": 1.26, "Te": 2.88, "O": -1.22}, "charges_of_unlike_sites_e": {"Te1": 3.42, "Te2": 2.35}, "mean_basin_volumes_Å3": {"Pb": 21.7, "Cu": 10.2, "Te": 13.0, "O": 13.2}}, "ground_state": {"method": "r²SCAN+U", "program": "our DFT code", "energy_above_hull_meV_per_atom": 0, "magnetic_order": "antiferromagnetic"}, "run_times": {"this_property": ["Our DFT code, r²SCAN+U single point with Bader charges (88 atoms, 32 k-points, spin-polarised): 11 min on 16 vCPUs (Intel Xeon)."]}}